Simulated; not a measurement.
{"property": "binding energies and charge levels of a defect pair", "host": "Hf₀.₅Zr₀.₅O₂ in hafnia's polar orthorhombic form, with Hf and Zr in alternate (001) planes", "formula": "HfZrO4", "space_group": "Pc", "defect": "Ti on a site of Hf next to Y on a site of Hf", "symbol": "Ti_Hf–Y_Hf", "method": "The defects' values and the gaps are calculated by DFT, and not measured. The main ones are the hybrid HSE06's, with PBE0's and r²SCAN's beside them where those were obtained. The program is the DFT code, a plane-wave PAW code, at 420 eV, with one mean-value k-point in each supercell. In every functional the cell is held at r²SCAN's lattice, and the host's sites and the distances between them are r²SCAN's. At each charge r²SCAN relaxed many starts in the small cell (sites, bonds made or broken, spins and random moves), and the best of those in the main cell. HSE06 then relaxed the best few at the charges that might be stable, with further starts where a carrier might settle on one atom. PBE0, whose gap is wider, relaxed HSE06's lowest states again. Charged cells have Kumagai and Oba's correction (Phys. Rev. B 89, 195205), by our own code, with the static permittivity. Band edges are the perfect crystal's in the same functional, a hybrid's from a coarse mesh plus r²SCAN's change to a fine one, and they aren't shifted to the measured gap. As a check of the size, r²SCAN's lowest structures were relaxed again in the large cell. There is no spin–orbit coupling, dispersion term or vibrational energy. Each run's spin is collinear and fixed. Open shells with no net spin were tried only on dangling bonds in a covalent crystal, or where some moments had turned over by themselves. Holes on separate anions were mostly tried only with parallel spins, so their net spin is undecided.", "known_error": "Against 60 measured levels of pairs, most of them in Si and none a deep one in an oxide, this method's HSE06 missed by 0.09 eV on average and by at most 0.42, so close levels or spins may be in the wrong order, and 14 of the 60 came out metastable or at or beyond a band's edge. Against 18 measured binding energies HSE06 missed by 0.21 eV on average and by at most 0.74, nearly always binding too strongly. Other functionals' values weren't checked against measurements. Levels in wide-gap oxides and nitrides are probably less sure, since they move with the share of exact exchange. The large cell moved about 95% of r²SCAN's levels and bindings by 0.09 eV or less, though it tends to move a layered host's further. Searching 61 defects again, with three times the random moves, found a lower state in HSE06 for 5 of them, by 0.2 to 0.5 eV, and at 7 of 183 stable charges.", "definitions": "The two parts are nearest neighbours of their kinds of site, and an interstitial lies beside its partner or on an atom beside it. A binding energy is the separate parts' energy less the pair's, so it's positive where they attract. At a fixed charge the parts share it in the cheapest way that their counted states allow, which may leave a hole (h⁺) or an electron (e⁻) to the crystal. At a given Fermi level each has its own stable charge, and electrons come and go at that level. A neutral defect is the lowest of its neutral state and its charged ones with their carriers given to the crystal, at the band's edge or self-trapped. Each charge has the lowest sites, shape and spin that were found for it, so a level may join states on unlike sites. Levels are thermodynamic. Stable charges, structures and unlabelled values are HSE06's. A level at or just beyond an edge is of a localised state, and may lie inside the real gap, above all where HSE06's is too narrow. Another functional's values are for the same charges, from its own valence band, and may lie outside its own gap. They're left out where no such state was obtained in it, or its lowest isn't counted. A state isn't counted if a carrier has over 30% of its weight spread on the far half of the atoms, so shallow, hydrogen-like levels are missing, and such a donor or acceptor shows as charged across the gap. Nor is one in which the host breaks down at an extreme charge, by joining its anions with more holes than the parts bring or by further atoms leaving their sites, though most that have a milder charge's shape do count, as do most pairs with v_O at +2. Such states weren't searched in full. A state's energy is its cell's less the perfect cell's, with its electrons exchanged at the valence band's top and no reservoir for its atoms. Its nearest atoms are in Å from its middle. An atom's moment is the spin in its share of the cell, which can be a neighbour's dangling bond's. A small v is a vacancy.", "notes_with_values_in_HSE06_unless_they_name_another_method": ["At charges of +5 and above the search is much less sure in this polar host. In HSE06, like defects in polar HfO₂ and Hf₀.₅Zr₀.₅O₂ differed there by up to 2 eV.", "Some of these results are doubtful; see the notes after them."], "band_gap_eV": {"HSE06": 5.58, "PBE0": 6.35, "r2SCAN": 4.47}, "binding_energies": {"at_fixed_charge": [{"reaction": "Ti_Hf(+1) + Y_Hf(0) → Ti_Hf–Y_Hf(+1)", "doubt": "Undecided, since in HSE06 it would move by -0.7 eV with the rearranged states that aren't counted.", "binding_eV": {"HSE06": 0.33, "PBE0": 0.34, "r2SCAN": 0.21, "r2SCAN_in_the_large_cell": 0.22}}, {"reaction": "Ti_Hf(0) + Y_Hf(0) → Ti_Hf–Y_Hf(0)", "binding_eV": {"HSE06": 0.27, "PBE0": 0.27, "r2SCAN": 0.22, "r2SCAN_in_the_large_cell": 0.21}}, {"reaction": "Ti_Hf(0) + Y_Hf(-1) → Ti_Hf–Y_Hf(-1)", "binding_eV": {"HSE06": 0.14, "PBE0": 0.14, "r2SCAN": 0.13, "r2SCAN_in_the_large_cell": 0.12}}, {"reaction": "Ti_Hf(-1) + Y_Hf(-1) → Ti_Hf–Y_Hf(-2)", "binding_eV": {"HSE06": -0.11, "PBE0": -0.11, "r2SCAN": -0.1, "r2SCAN_in_the_large_cell": -0.11}}, {"reaction": "Ti_Hf(-2) + Y_Hf(-1) → Ti_Hf–Y_Hf(-3)", "binding_eV": {"HSE06": -0.29, "PBE0": -0.29, "r2SCAN": -0.27, "r2SCAN_in_the_large_cell": -0.3}}], "by_fermi_level_in_HSE06": [{"fermi_level": "the host's own trapped hole's", "reaction": "Ti_Hf(+2) + Y_Hf(+1) + 2 e⁻ → Ti_Hf–Y_Hf(+1)", "doubt": "Undecided, since in HSE06 it would move by -0.7 eV with the rearranged states that aren't counted.", "binding_eV": {"HSE06": 0.12}}, {"fermi_level": "mid-gap", "reaction": "Ti_Hf(0) + Y_Hf(-1) → Ti_Hf–Y_Hf(-1)", "binding_eV": {"HSE06": 0.14}}, {"fermi_level": "the conduction band's bottom", "reaction": "Ti_Hf(-2) + Y_Hf(-1) → Ti_Hf–Y_Hf(-3)", "binding_eV": {"HSE06": -0.29}}], "between_neutral_defects_in_HSE06": {"binding_eV": {"HSE06": 0.27}, "with_their_carriers_in_the_crystal": []}}, "stable_charges_in_HSE06": [1, 0, -1, -2, -3], "charge_transition_levels": [{"transition": "(+1/0)", "above_valence_band_eV": {"HSE06": 0.6, "PBE0": 0.98, "r2SCAN": -0.07, "r2SCAN_in_the_large_cell": -0.06}, "below_conduction_band_in_HSE06_eV": 4.99}, {"transition": "(0/-1)", "above_valence_band_eV": {"HSE06": 0.73, "PBE0": 1.11, "r2SCAN": 0.13, "r2SCAN_in_the_large_cell": 0.14}, "below_conduction_band_in_HSE06_eV": 4.86}, {"transition": "(-1/-2)", "above_valence_band_eV": {"HSE06": 3.95, "PBE0": 4.33, "r2SCAN": 3.52, "r2SCAN_in_the_large_cell": 3.53}, "below_conduction_band_in_HSE06_eV": 1.63}, {"transition": "(-2/-3)", "above_valence_band_eV": {"HSE06": 5.26, "PBE0": 5.67, "r2SCAN": 4.4, "r2SCAN_in_the_large_cell": 4.42}, "below_conduction_band_in_HSE06_eV": 0.32}], "parts_alone": {"Ti_Hf": {"stable_charges_in_HSE06": [2, 1, 0, -1, -2], "charge_transition_levels": [{"transition": "(+2/+1)", "above_valence_band_eV": {"HSE06": 0.42, "PBE0": 0.81, "r2SCAN": -0.24, "r2SCAN_in_the_large_cell": -0.24}, "below_conduction_band_in_HSE06_eV": 5.16}, {"transition": "(+1/0)", "above_valence_band_eV": {"HSE06": 0.53, "PBE0": 0.91, "r2SCAN": -0.06, "r2SCAN_in_the_large_cell": -0.06}, "below_conduction_band_in_HSE06_eV": 5.05}, {"transition": "(0/-1)", "above_valence_band_eV": {"HSE06": 3.7, "PBE0": 4.08, "r2SCAN": 3.3, "r2SCAN_in_the_large_cell": 3.29}, "below_conduction_band_in_HSE06_eV": 1.88}, {"transition": "(-1/-2)", "above_valence_band_eV": {"HSE06": 5.09, "PBE0": 5.48, "r2SCAN": 4.23, "r2SCAN_in_the_large_cell": 4.23}, "below_conduction_band_in_HSE06_eV": 0.5}]}, "Y_Hf": {"stable_charges_in_HSE06": [1, 0, -1], "charge_transition_levels": [{"transition": "(+1/0)", "above_valence_band_eV": {"HSE06": 0.47, "PBE0": 0.84, "r2SCAN": -0.15, "r2SCAN_in_the_large_cell": -0.12}, "below_conduction_band_in_HSE06_eV": 5.11}, {"transition": "(0/-1)", "above_valence_band_eV": {"HSE06": 0.6, "PBE0": 0.98, "r2SCAN": 0.04, "r2SCAN_in_the_large_cell": 0.05}, "below_conduction_band_in_HSE06_eV": 4.98}]}}, "states": [{"method": "HSE06", "charge": 1, "stable_for_fermi_levels_eV": [0.0, 0.6], "net_spin_μB": 2, "structure": "One Y lies on a 7-fold site of Hf, with 7 O at 2.14 to 2.55 Å. One Ti lies on a 7-fold site of Hf, with 7 O at 1.88 to 2.22 Å. Those two atoms are 3.91 Å apart. Its largest moments, in μB, are 0.84 on O, 0.57 on O and 0.45 on O.", "energy_eV": {"HSE06": 25097.031}, "of_which_Kumagai_Oba_correction_eV": -0.158, "nearest_atoms": ["Y -1.32 -1.44 0.06", "Ti 1.32 1.44 -0.06", "O 0.75 -0.20 -0.77", "O 2.34 2.56 -1.25", "O 0.06 2.19 1.22", "O 2.92 0.21 -0.63", "O -0.21 2.23 -1.25", "O 2.60 2.54 1.23", "O -2.18 0.34 -0.78", "O -2.74 -2.53 1.33", "O 1.82 0.22 1.73", "O -0.14 -2.81 -1.29", "O -0.64 -0.43 1.97", "O -0.03 -2.91 1.33", "O -2.93 -2.53 -1.28"], "next_state_found": {"method": "HSE06", "higher_by_eV": {"HSE06": 0.23}, "net_spin_μB": 2, "structure": "One Y lies on a 7-fold site of Hf, with 7 O at 2.18 to 2.53 Å. One Ti lies on a 7-fold site of Hf, with 7 O at 1.87 to 2.37 Å. Those two atoms are 3.87 Å apart. Its largest moments, in μB, are 0.81 on O, 0.65 on O and 0.32 on O."}}, {"method": "HSE06", "charge": 0, "stable_for_fermi_levels_eV": [0.6, 0.73], "net_spin_μB": 1, "structure": "One Y lies on a 7-fold site of Hf, with 7 O at 2.14 to 2.56 Å. One Ti lies on a 7-fold site of Hf, with 7 O at 1.87 to 2.35 Å. Those two atoms are 3.88 Å apart. Its largest moments, in μB, are 0.60 on O and 0.37 on O.", "energy_eV": {"HSE06": 25097.627}, "of_which_Kumagai_Oba_correction_eV": 0, "nearest_atoms": ["Y -1.35 -1.39 -0.03", "Ti 1.35 1.39 0.03", "O 0.75 -0.16 -0.82", "O 0.01 2.25 1.13", "O 2.30 2.56 -1.29", "O 1.83 0.32 1.68", "O 2.58 2.63 1.18", "O 2.97 0.23 -0.75", "O -2.21 0.38 -0.86", "O -2.76 -2.48 1.25", "O -0.74 -0.40 1.90", "O -0.17 -2.76 -1.38", "O -0.02 -2.81 1.25", "O -0.31 2.32 -1.36", "O -2.96 -2.48 -1.37"], "next_state_found": {"method": "HSE06", "higher_by_eV": {"HSE06": 0.13}, "net_spin_μB": 1, "structure": "One Y lies on a 7-fold site of Hf, with 7 O at 2.21 to 2.35 Å. One Ti lies on a 7-fold site of Hf, with 7 O at 1.91 to 2.22 Å. Those two atoms are 3.76 Å apart. Its largest moments, in μB, are 0.82 on O."}}, {"method": "HSE06", "charge": -1, "stable_for_fermi_levels_eV": [0.73, 3.95], "net_spin_μB": 0, "structure": "One Y lies on a 7-fold site of Hf, with 7 O at 2.15 to 2.37 Å. One Ti lies on a 7-fold site of Hf, with 7 O at 1.80 to 2.61 Å. Those two atoms are 3.76 Å apart.", "energy_eV": {"HSE06": 25098.353}, "of_which_Kumagai_Oba_correction_eV": 0.282, "nearest_atoms": ["Y -1.39 -1.27 -0.01", "Ti 1.39 1.27 0.01", "O 0.50 -0.08 -0.79", "O 1.82 0.37 1.67", "O 3.05 0.39 -0.72", "O 2.25 2.65 -1.26", "O -0.03 2.32 1.12", "O -2.31 0.48 -0.86", "O -2.80 -2.39 1.28", "O 2.57 2.72 1.23", "O -0.78 -0.31 1.94", "O -0.23 -2.68 -1.35", "O -0.06 -2.71 1.27", "O -3.01 -2.39 -1.34", "O -0.43 2.49 -1.41"], "next_state_found": {"method": "HSE06", "higher_by_eV": {"HSE06": 0.11}, "net_spin_μB": 0, "structure": "One Ti lies on a 7-fold site of Hf, with 7 O at 1.86 to 2.64 Å. One Y lies on a 7-fold site of Hf, with 7 O at 2.16 to 2.41 Å. Those two atoms are 3.51 Å apart."}}, {"method": "HSE06", "charge": -2, "stable_for_fermi_levels_eV": [3.95, 5.26], "net_spin_μB": 1, "structure": "One Y lies on a 7-fold site of Hf, with 7 O at 2.16 to 2.36 Å. One Ti lies on a 7-fold site of Hf, with 7 O at 2.01 to 2.34 Å. Those two atoms are 3.68 Å apart. Its largest moments, in μB, are 0.90 on Ti.", "energy_eV": {"HSE06": 25102.306}, "of_which_Kumagai_Oba_correction_eV": 0.69, "nearest_atoms": ["Y 1.27 1.33 0.00", "Ti -1.27 -1.33 0.00", "O 0.36 -0.46 -0.80", "O -2.23 0.33 -0.75", "O -0.74 -0.27 1.77", "O -2.71 -2.29 1.24", "O -0.08 -2.68 1.23", "O -0.23 -2.79 -1.31", "O -0.13 2.46 1.31", "O 3.12 0.31 -0.81", "O 1.89 0.35 1.95", "O 2.44 2.81 -1.32", "O -2.92 -2.35 -1.31", "O -0.33 2.44 -1.32", "O 2.61 2.78 1.30"]}, {"method": "HSE06", "charge": -3, "stable_for_fermi_levels_eV": [5.26, 5.58], "net_spin_μB": 2, "structure": "One Y lies on a 7-fold site of Hf, with 7 O at 2.13 to 2.36 Å. One Ti lies on a 7-fold site of Hf, with 7 O at 2.14 to 2.36 Å. Those two atoms are 3.72 Å apart. Its largest moments, in μB, are 1.61 on Ti.", "energy_eV": {"HSE06": 25107.57}, "of_which_Kumagai_Oba_correction_eV": 1.252, "nearest_atoms": ["Y 1.28 1.35 0.00", "Ti -1.28 -1.35 0.00", "O 0.37 -0.33 -0.92", "O -2.25 0.42 -0.77", "O -2.76 -2.30 1.29", "O -0.12 2.47 1.31", "O -0.71 -0.25 1.84", "O -0.06 -2.74 1.30", "O 1.92 0.36 1.94", "O 3.15 0.34 -0.80", "O -0.15 -2.83 -1.32", "O 2.45 2.82 -1.32", "O -2.95 -2.37 -1.33", "O 2.62 2.80 1.30", "O -0.32 2.49 -1.32"]}, {"method": "HSE06", "charge": -4, "stable_for_fermi_levels_eV": null, "net_spin_μB": 1, "structure": "One Ti lies on a 7-fold site of Hf, with 7 O at 2.12 to 2.51 Å. One Y lies on a 7-fold site of Hf, with 8 O at 2.17 to 3.03 Å. Those two atoms are 3.52 Å apart. Of the host's other atoms, these have drawn together: O–Zr from 3.23 to 2.32 Å. Its largest moments, in μB, are 1.49 on Ti and -0.33 on Zr. With opposed moments it may be a broken-symmetry stand-in, in which case the true spin state and the gaps to other spins may differ.", "energy_eV": {"HSE06": 25113.369}, "of_which_Kumagai_Oba_correction_eV": 1.891}, {"method": "HSE06", "charge": -5, "stable_for_fermi_levels_eV": null, "net_spin_μB": 2, "structure": "One Ti lies on a 7-fold site of Hf, with 7 O at 2.11 to 2.42 Å. One Y lies on a 7-fold site of Hf, with 7 O at 2.19 to 2.31 Å. Those two atoms are 3.46 Å apart. Of the host's other atoms, these have drawn together: Hf–O from 3.28 to 2.29 Å. Its largest moments, in μB, are 1.63 on Ti.", "energy_eV": {"HSE06": 25119.064}, "of_which_Kumagai_Oba_correction_eV": 2.636}, {"method": "HSE06", "charge": -6, "stable_for_fermi_levels_eV": null, "net_spin_μB": 1, "structure": "One Ti lies on a 7-fold site of Hf, with 7 O at 2.07 to 2.39 Å. One Y lies on a 7-fold site of Hf, with 7 O at 2.20 to 2.32 Å. Those two atoms are 3.44 Å apart. Of the host's other atoms, these have drawn together: Zr–Zr from 3.76 to 3.04 Å and Hf–O from 3.28 to 2.25 Å. Its largest moments, in μB, are 1.61 on Ti, -0.33 on Zr and -0.25 on Zr. With opposed moments it may be a broken-symmetry stand-in, in which case the true spin state and the gaps to other spins may differ.", "energy_eV": {"HSE06": 25124.972}, "of_which_Kumagai_Oba_correction_eV": 3.535}, {"method": "HSE06", "charge": -7, "stable_for_fermi_levels_eV": null, "net_spin_μB": 0, "structure": "One Y lies on a 7-fold site of Hf, with 7 O at 2.18 to 2.34 Å. One Ti lies 0.70 Å from a 7-fold site of Hf, with 6 O at 2.12 to 2.65 Å, 1 Hf at 2.83 Å and 1 Zr at 2.94 Å. Those two atoms are 3.64 Å apart. Of the host's other atoms, these have drawn together: O–Zr from 3.23 to 2.37 Å, Zr–O from 3.23 to 2.49 Å and O–Hf from 3.45 to 2.60 Å. Of the host's other atoms, these have drawn apart: Hf–O from 2.25 to 2.94 Å.", "energy_eV": {"HSE06": 25131.378}, "of_which_Kumagai_Oba_correction_eV": 4.421}], "search": {"charges_tried": [-7, -6, -5, -4, -3, -2, -1, 0, 1, 2], "r2SCAN_relaxations_in_the_small_cell": 529, "r2SCAN_relaxations_in_the_main_cell": 67, "HSE06_relaxations": 41}, "host_crystal": {"lattice": "relaxed in r²SCAN", "primitive_cell_Å": ["0.0000 5.0513 0.0000", "-0.0078 0.0000 5.0786", "5.2656 0.0000 -0.0080"], "atoms_Å": ["Hf 0.1747 1.1744 0.0010", "Zr 5.1052 3.8692 2.5347", "Zr 2.4724 1.1821 2.5387", "Hf 2.8075 3.8769 -0.0031", "O 0.6838 2.1651 1.8207", "O 4.5383 2.8609 4.3656", "O 1.9054 2.1904 4.3696", "O 3.3166 2.8862 1.8166", "O 1.2180 4.8622 3.8199", "O 4.0558 0.1906 1.2611", "O 1.4230 4.8608 1.2651", "O 3.8508 0.1891 3.8159"], "static_permittivity_in_r2SCAN_xx_yy_zz": [20.5, 25.8, 24.5], "supercells": {"small": {"atoms": 96, "nearest_image_Å": 10.5}, "main": {"atoms": 144, "nearest_image_Å": 12.5, "matrix": [[-2, 1, -1], [1, -2, -1], [-1, -2, 1]], "k_point": [0.188, 0.187, -0.25]}, "large": {"atoms": 312, "nearest_image_Å": 16}}}, "notes_on_the_results": {"notes_with_values_in_HSE06_unless_they_name_another_method": ["Ti_Hf–Y_Hf(+1) has a state in which atoms of the host have joined or left their sites to take the further holes, which isn't counted. It would lie under the less positive charges for a Fermi level below 0.77 eV. The state that is given lies 0.21 eV above it.", "Ti_Hf–Y_Hf(+2) has a state in which atoms of the host have joined or left their sites to take the further holes, which isn't counted. It would lie under the less positive charges for a Fermi level below 0.89 eV.", "Ti_Hf(+2) has a state in which atoms of the host have joined or left their sites to take the further holes, which isn't counted. It would lie under the less positive charges for a Fermi level below 1.00 eV. The state that is given lies 1.04 eV above it.", "Ti_Hf(+3) has a state in which atoms of the host have joined or left their sites to take the further holes, which isn't counted. It would lie under the less positive charges for a Fermi level below 0.73 eV.", "As the cell gives it, Y_Hf would also take the charge -5 within 0.5 eV of the conduction band. That isn't counted, as those electrons may be the host's own, and so may those of any level as near to that band.", "Y_Hf(+1) has a state in which atoms of the host have joined or left their sites to take the further holes, which isn't counted. It would lie under the less positive charges for a Fermi level below 0.85 eV. The state that is given lies 0.62 eV above it.", "Y_Hf(+2) has a state in which atoms of the host have joined or left their sites to take the further holes, which isn't counted. It would lie under the less positive charges for a Fermi level below 0.67 eV.", "In HSE06 the host traps a hole by itself, 0.34 eV from the band's edge, so a further one that a defect holds no more than 0.05 eV deeper isn't counted."]}, "run_times": ["search of many r²SCAN relaxations, four at a time, in the small cell, 12 runs (96 atoms): 1,117 to 5,673 s each on 16 vCPUs (AMD EPYC, Intel Xeon).", "r²SCAN relaxation, in the main cell, 68 runs: 67 to 526 s each on 8 vCPUs (AMD EPYC, Intel Xeon).", "HSE06 band edges, in the primitive cell (12 atoms): 27 s on 32 vCPUs (AMD EPYC).", "r²SCAN band edges, in the primitive cell, 2 runs (12 atoms): 9 to 48 s each on 32 vCPUs (AMD EPYC).", "HSE06 relaxation, in the main cell, 42 runs: 7 to 34 s each on one H100.", "r²SCAN relaxation, in the large cell: 78 s on 32 vCPUs (AMD EPYC).", "r²SCAN relaxation, in the large cell, 7 runs: 7 to 19 s each on one H100.", "PBE0 relaxation, in the main cell, 8 runs: 6 to 12 s each on one H100.", "PBE0 band edges, in the primitive cell (12 atoms): 24 s on 32 vCPUs (AMD EPYC)."]}